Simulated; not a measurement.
{"material": "amorphous Ti₀.₈La₀.₂O₁.₁₆N₀.₅ on 4H-SiC", "family": "amorphous insulators on GaN and silicon carbide", "design": {"channel": "4H-SiC", "host": "Ti", "guest": "La", "share": 0.2, "nitrogen": 0.3}, "what": "one cell of amorphous Ti₀.₈La₀.₂O₁.₁₆N₀.₅", "formula": "La8Ti32N20O46", "method": "Quenched from the melt with the learned potential PET-MAD, which also gave the vibrations, and relaxed with its cell in r²SCAN (our DFT code). The gap with vibrations is from one snapshot, so its difference from the gap at rest is noisy. A gap is at Γ. It passes over one filled level for every 20 anions, and up to as many empty ones that are spread over fewer than ten atoms. The optical permittivity is from r²SCAN in VASP.", "check_against_measurements": {"summary": "Barriers for holes were compared with 18 photoemission values from three groups, mostly of simple oxides on GaN. A change of insulator within one group's values was 0.63 eV off, against 1.03 eV for predicting no change, but among the metal oxides alone it was hardly better than predicting no change. Barriers for electrons failed the same check (1.6 eV off, no better than no change), and oxynitrides, the interface's own dipole and the other properties are unchecked.", "properties": {"barrier for holes": {"bar": "missed, with an error in a change of 0.63 eV, where 0.5 was allowed and predicting no change gives 1.03", "least_change_taken_as_resolved": "0.65 eV"}}, "failed": {"barrier for electrons": "an error in a change of 1.63 eV, against a bar of 0.50 and 1.60 for predicting no change"}}, "known_limit": "Against 12 measured cases on GaN and SiC, ten of this method's conduction edges were within about 0.8 eV, as often high as low. MgO's was about 3 eV too low, and that of an oxide of Al and Ti 1.5 eV too high. So a change in the barrier for electrons between insulators was no better than predicting none.", "caveats": ["By our own rule, a cell is partly crystallised if its cations' strongest Bragg peak is over half a perfect crystal's. Glassy ones have 0.15 to 0.4 of it, and some lie between.", "The hybrid's gaps of these glasses can miss those of real films by about 2 eV either way. Silica's is 9.9 eV against a measured 8.9 (Afanas'ev and Stesmans, 2000), and MgO's barriers on GaN are 2.3 eV for holes and 0.1 for electrons, against a measured 1.2 and 2.8 (Supardan and colleagues, 2019)."], "quench_ps": 14.1, "partly_crystallised": false, "gap_ev": {"r2scan": 2.498, "hse06": 3.399, "dielectric_dependent_pbe0": 3.516, "dielectric_dependent_pbe0_with_vibrations": 3.417}, "cations": {"La": {"anions_around": 7.5, "median_bond_angstrom": 2.56}, "Ti": {"anions_around": 5.406, "median_bond_angstrom": 1.952}}, "largest_force_left_ev_angstrom": 0.056, "structure_from_learned_potential": {"lattice_angstrom": [[11.193, 0.0, 0.0], [0.0, 11.193, 0.0], [0.0, 0.0, 11.193]], "sites_fractional": [["La", 0.0667, 0.0215, 0.0426], ["O", 0.6206, 0.763, 0.0804], ["O", 0.9297, 0.8306, 0.0632], ["Ti", 0.9071, 0.0767, 0.8013], ["Ti", 0.3441, 0.0735, 0.7617], ["O", 0.5542, 0.7956, 0.6405], ["N", 0.266, 0.2337, 0.7779], ["Ti", 0.4673, 0.8729, 0.5157], ["O", 0.1666, 0.8334, 0.9629], ["O", 0.7476, 0.5462, 0.5133], ["O", 0.079, 0.0507, 0.2425], ["O", 0.7444, 0.1871, 0.1747], ["O", 0.5854, 0.3915, 0.762], ["N", 0.8717, 0.1698, 0.4485], ["Ti", 0.714, 0.146, 0.0179], ["La", 0.1633, 0.5617, 0.6805], ["Ti", 0.152, 0.7952, 0.4757], ["O", 0.2889, 0.7369, 0.7571], ["La", 0.6088, 0.9617, 0.7801], ["Ti", 0.6531, 0.6909, 0.9421], ["N", 0.9426, 0.2047, 0.6804], ["La", 0.2851, 0.9828, 0.325], ["Ti", 0.7258, 0.3078, 0.7931], ["Ti", 0.4177, 0.0875, 0.0347], ["O", 0.1014, 0.6263, 0.4701], ["O", 0.5954, 0.5355, 0.0117], ["O", 0.8709, 0.7448, 0.5139], ["Ti", 0.8741, 0.4826, 0.2487], ["N", 0.4713, 0.4218, 0.2006], ["O", 0.8551, 0.0442, 0.0102], ["N", 0.0748, 0.7896, 0.6441], ["O", 0.406, 0.7126, 0.2301], ["Ti", 0.9739, 0.3047, 0.5117], ["Ti", 0.7696, 0.4559, 0.0205], ["N", 0.3191, 0.8059, 0.4902], ["Ti", 0.4549, 0.3781, 0.3863], ["O", 0.3818, 0.9719, 0.14], ["N", 0.3995, 0.3529, 0.9248], ["N", 0.9545, 0.512, 0.6431], ["Ti", 0.4456, 0.6695, 0.7249], ["La", 0.3846, 0.7908, 0.0231], ["O", 0.1138, 0.9701, 0.4682], ["La", 0.6874, 0.0583, 0.3306], ["Ti", 0.7667, 0.8952, 0.0532], ["Ti", 0.9321, 0.5725, 0.4933], ["Ti", 0.4176, 0.3417, 0.75], ["O", 0.332, 0.1682, 0.4519], ["Ti", 0.0663, 0.479, 0.0069], ["N", 0.7456, 0.1425, 0.8269], ["N", 0.9388, 0.4281, 0.3981], ["Ti", 0.037, 0.7334, 0.9923], ["Ti", 0.4427, 0.4721, 0.0391], ["Ti", 0.6037, 0.3116, 0.1897], ["O", 0.0881, 0.2236, 0.4065], ["Ti", 0.697, 0.692, 0.5686], ["O", 0.8807, 0.947, 0.3821], ["N", 0.4234, 0.9967, 0.6267], ["O", 0.6428, 0.0967, 0.5451], ["O", 0.8515, 0.6442, 0.2915], ["O", 0.7494, 0.8842, 0.2171], ["N", 0.8372, 0.9826, 0.6635], ["O", 0.3364, 0.588, 0.0401], ["N", 0.5103, 0.7188, 0.8611], ["N", 0.0302, 0.6177, 0.8673], ["N", 0.4736, 0.33, 0.5561], ["O", 0.6321, 0.0043, 0.0205], ["N", 0.7221, 0.4452, 0.1956], ["O", 0.7373, 0.8353, 0.8997], ["O", 0.9864, 0.9041, 0.8269], ["Ti", 0.8883, 0.5701, 0.7884], ["N", 0.657, 0.778, 0.4233], ["O", 0.1627, 0.7965, 0.3089], ["Ti", 0.1582, 0.8493, 0.7745], ["Ti", 0.0939, 0.2615, 0.7512], ["O", 0.0431, 0.1508, 0.8818], ["O", 0.1863, 0.3943, 0.0748], ["O", 0.4885, 0.9964, 0.4021], ["O", 0.6907, 0.3146, 0.9766], ["O", 0.8402, 0.4155, 0.8437], ["O", 0.1977, 0.997, 0.739], ["O", 0.288, 0.4173, 0.3865], ["O", 0.737, 0.3157, 0.6199], ["O", 0.8009, 0.6065, 0.9482], ["O", 0.5417, 0.5036, 0.425], ["Ti", 0.8, 0.1431, 0.5918], ["Ti", 0.6119, 0.4327, 0.5839], ["O", 0.5687, 0.2526, 0.339], ["N", 0.1333, 0.3413, 0.599], ["O", 0.2626, 0.1535, 0.0339], ["N", 0.4174, 0.0004, 0.8925], ["Ti", 0.8106, 0.796, 0.3583], ["O", 0.5337, 0.1954, 0.0855], ["Ti", 0.0042, 0.0562, 0.3869], ["Ti", 0.2228, 0.2894, 0.4689], ["Ti", 0.2487, 0.2958, 0.9481], ["La", 0.2391, 0.6045, 0.2604], ["N", 0.9284, 0.4397, 0.0897], ["O", 0.3691, 0.5077, 0.7219], ["O", 0.4861, 0.1793, 0.7238], ["O", 0.58, 0.5845, 0.6476], ["La", 0.592, 0.6298, 0.2539], ["O", 0.112, 0.3891, 0.8591], ["O", 0.0918, 0.6239, 0.099], ["Ti", 0.9145, 0.8357, 0.685], ["Ti", 0.4805, 0.1379, 0.5478], ["O", 0.803, 0.7054, 0.7205]]}, "structure_after_r2scan": {"lattice_angstrom": [[11.168, -0.02, 0.181], [-0.02, 11.215, 0.092], [0.181, 0.092, 11.211]], "sites_fractional": [["La", 0.062, 0.0162, 0.0448], ["O", 0.6225, 0.7653, 0.0748], ["O", 0.9232, 0.8307, 0.0629], ["Ti", 0.9033, 0.0792, 0.8059], ["Ti", 0.3406, 0.0747, 0.7651], ["O", 0.5539, 0.7974, 0.6399], ["N", 0.2663, 0.2375, 0.7812], ["Ti", 0.464, 0.878, 0.5205], ["O", 0.1628, 0.8317, 0.9642], ["O", 0.7516, 0.5475, 0.5156], ["O", 0.0865, 0.0556, 0.2409], ["O", 0.7415, 0.1819, 0.171], ["O", 0.588, 0.3934, 0.7606], ["N", 0.8749, 0.1692, 0.4532], ["Ti", 0.7076, 0.1451, 0.0139], ["La", 0.1681, 0.5606, 0.6749], ["Ti", 0.1504, 0.7978, 0.473], ["O", 0.2903, 0.7352, 0.7577], ["La", 0.606, 0.9659, 0.7778], ["Ti", 0.6576, 0.6942, 0.9364], ["N", 0.9394, 0.2086, 0.6873], ["La", 0.2891, 0.9885, 0.3262], ["Ti", 0.7282, 0.312, 0.7912], ["Ti", 0.4164, 0.0823, 0.0344], ["O", 0.1054, 0.6272, 0.4691], ["O", 0.5991, 0.5374, 0.0145], ["O", 0.8732, 0.7456, 0.5063], ["Ti", 0.8709, 0.4808, 0.2488], ["N", 0.4706, 0.4164, 0.2011], ["O", 0.8501, 0.0437, 0.0026], ["N", 0.0731, 0.7893, 0.6453], ["O", 0.4047, 0.7052, 0.2282], ["Ti", 0.9738, 0.3072, 0.5125], ["Ti", 0.7679, 0.4568, 0.0206], ["N", 0.3165, 0.8139, 0.4898], ["Ti", 0.4589, 0.3779, 0.3876], ["O", 0.3789, 0.9643, 0.1386], ["N", 0.3995, 0.3517, 0.9275], ["N", 0.9575, 0.5117, 0.6428], ["Ti", 0.4467, 0.6677, 0.7271], ["La", 0.3798, 0.7859, 0.0215], ["O", 0.1129, 0.9726, 0.467], ["La", 0.6939, 0.0576, 0.3351], ["Ti", 0.7593, 0.8944, 0.0513], ["Ti", 0.9333, 0.574, 0.4949], ["Ti", 0.4191, 0.3414, 0.7544], ["O", 0.3362, 0.174, 0.4517], ["Ti", 0.0674, 0.4796, 0.0073], ["N", 0.7395, 0.1466, 0.8269], ["N", 0.941, 0.4314, 0.3989], ["Ti", 0.0312, 0.7314, 0.9915], ["Ti", 0.446, 0.4696, 0.0406], ["Ti", 0.6035, 0.3058, 0.1884], ["O", 0.089, 0.2281, 0.4031], ["Ti", 0.6974, 0.6945, 0.5678], ["O", 0.8845, 0.9484, 0.3714], ["N", 0.4216, 0.0012, 0.6292], ["O", 0.6445, 0.0952, 0.551], ["O", 0.8474, 0.6429, 0.2832], ["O", 0.7433, 0.8869, 0.2156], ["N", 0.841, 0.9856, 0.6697], ["O", 0.3365, 0.5821, 0.0433], ["N", 0.5113, 0.712, 0.8623], ["N", 0.0342, 0.6177, 0.8651], ["N", 0.4809, 0.3296, 0.5572], ["O", 0.6252, 0.0028, 0.0143], ["N", 0.7207, 0.4411, 0.1968], ["O", 0.7385, 0.8385, 0.8922], ["O", 0.9863, 0.8977, 0.8301], ["Ti", 0.8917, 0.5714, 0.7886], ["N", 0.6611, 0.7761, 0.422], ["O", 0.1645, 0.7998, 0.3081], ["Ti", 0.1582, 0.8461, 0.7737], ["Ti", 0.0932, 0.2616, 0.7557], ["O", 0.0431, 0.1445, 0.8809], ["O", 0.1827, 0.3922, 0.0765], ["O", 0.4917, 0.9981, 0.4045], ["O", 0.6886, 0.3162, 0.9809], ["O", 0.8395, 0.4199, 0.8457], ["O", 0.1977, 0.995, 0.7397], ["O", 0.2925, 0.4226, 0.3924], ["O", 0.7424, 0.3184, 0.6189], ["O", 0.8049, 0.6101, 0.9498], ["O", 0.5506, 0.5009, 0.4216], ["Ti", 0.7993, 0.1435, 0.5965], ["Ti", 0.6158, 0.4353, 0.581], ["O", 0.5695, 0.2492, 0.3403], ["N", 0.1318, 0.3377, 0.5987], ["O", 0.2624, 0.1502, 0.0356], ["N", 0.4136, 0.9973, 0.8922], ["Ti", 0.8143, 0.7944, 0.3529], ["O", 0.5305, 0.1907, 0.0867], ["Ti", 0.0062, 0.0587, 0.3846], ["Ti", 0.2216, 0.2898, 0.4663], ["Ti", 0.2468, 0.2937, 0.9521], ["La", 0.2356, 0.6013, 0.2618], ["N", 0.9265, 0.4412, 0.0893], ["O", 0.369, 0.5052, 0.7228], ["O", 0.4836, 0.1796, 0.725], ["O", 0.5762, 0.5857, 0.6409], ["La", 0.5924, 0.6317, 0.251], ["O", 0.1076, 0.3862, 0.8622], ["O", 0.0895, 0.6241, 0.0986], ["Ti", 0.9148, 0.8368, 0.6946], ["Ti", 0.483, 0.1435, 0.5484], ["O", 0.8025, 0.7016, 0.719]]}, "run_times": ["r²SCAN and HSE06 on the channel's crystal in our DFT code (8 atoms): 8 s on 16 vCPUs (Intel Xeon).", "melt, quench and vibrations of the glass with PET-MAD, 6 runs (106 atoms): 1,909 to 2,407 s each on 4 vCPUs (AMD EPYC).", "r²SCAN relaxation of the glass in our DFT code, 6 runs (106 atoms): 235 to 516 s each on 16 vCPUs (Intel Xeon).", "levels of the glass in our DFT code, once with HSE06 and twice with dielectric-dependent PBE0, 6 runs (106 atoms): 473 to 537 s each on 16 vCPUs (Intel Xeon).", "melt and quench of the insulator on the channel with PET-MAD, 10 runs (274 atoms): 665 to 1,667 s each on 16 vCPUs (AMD EPYC, Intel Xeon).", "r²SCAN relaxation of the stack in our DFT code, 10 runs (370 atoms): 268 to 507 s each on 16 vCPUs (Intel Xeon)."]}